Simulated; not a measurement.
{"formula": "Pt2FeAl", "space_group": "Pmmm", "property": "magnetic ground state among collinear orders", "method": {"name": "r²SCAN", "program": "dft", "known_error": "On metals of V to Ni other than oxides and halides in our tests, it told rightly whether a magnet has a net moment or is an antiferromagnet in 82 of 96, made strong magnets' net moments 14% too large on average, and gave moments to 13 of 22 that have no magnetic order. Its competing phases and elements may have used any of our builds. Put on one zero, their energies agreed within 0.13 meV per atom in nine of ten, but about one magnetic run in fifty ended in another state."}, "notes": ["The moments are spins alone, and a site's is that within a sphere whose radius is about 0.4 of its atom's shortest bond.", "The values with spin–orbit coupling rest on a further run, with no atom moved and the spins started along c. All the others leave it out.", "r²SCAN puts the magnetic metals Cr, Fe and Co too low in energy beside many of their compounds, so one that has been made can seem unstable, most of all where that element is among its competing phases.", "Plain r²SCAN's moments in the antiferromagnetic metals that we tested were about right where the measured ones are large, but 1 to 2 μB too high where those are about 2 μB or less. Plain r²SCAN also gives moments, small or large, to many metals that have no magnetic order."], "caution": "Some of these results are doubtful; see the notes after them.", "values": {"magnetic_order": "antiferromagnetic", "kind_of_order_is_decided_in_this_method": false, "net_moment_μB_per_formula_unit": 0.0, "site_moments_μB": {"Pt": [0.17, -0.17], "Fe": [3.28, -3.28]}, "with_spin_orbit": {"sizes_of_spin_moments_μB": {"Pt": 0.18, "Fe": 3.28}}, "without_it_on_the_same_k_points": {"sizes_of_spin_moments_μB": {"Pt": 0.18, "Fe": 3.29}}, "list_of_orders": [{"order": "the ground state's order (spins opposed in none of the Fe–Fe pairs at 2.79 Å, none at 3.62 Å, none at 5.57 Å and half at 5.59 Å)", "energy_meV_per_magnetic_atom": -1.4}, {"order": "spins opposed in none of the Fe–Fe pairs at 2.79 Å, none at 3.62 Å, none at 5.57 Å and all at 5.59 Å", "energy_meV_per_magnetic_atom": -0.3}, {"order": "parallel spins", "energy_meV_per_magnetic_atom": 0}, {"order": "spins opposed in all of the Fe–Fe pairs at 2.79 Å, all at 3.62 Å, none at 5.57 Å and none at 5.59 Å", "energy_meV_per_magnetic_atom": 23}]}, "structure": {"cell": {"a": 2.787, "b": 3.613, "c": 5.609}, "sites": [["Pt", "2q", 0, 0, 0.2498], ["Fe", "1f", 0.5, 0.5, 0], ["Al", "1h", 0.5, 0.5, 0.5]], "relaxed_in": "r²SCAN", "starting_structure": "a calculated one from the Alexandria database"}, "ground_state": {"method": "r²SCAN", "program": "dft", "energy_above_hull_meV_per_atom": 50}, "notes_on_the_results": {"notes": ["By their coarse meshes of k-points, the list's energies can be several meV off.", "The magnetic order is undecided, since the lowest states are too close to rank with confidence. One of them has a net moment of 3.5 μB per formula unit, and the values are for another. Spins are parallel out to 5.57 Å, and opposed in half of the Fe–Fe pairs at 5.61 Å and in half at 6.26 Å. The spins form (001) layers 5.6 Å apart, two up and two down.", "This is the lowest state found from 12 collinear starts. The list's distances and energies, per Fe, are from rougher runs with fewer k-points, on the structure relaxed from parallel spins. With the two compared states relaxed and with the full k-points, this state lies 3.4 meV per Fe below parallel spins. The list leaves out further states, from +30 up."]}}